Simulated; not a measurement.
{"formula": "Rb3Ce2USe6", "space_group": "C2/m", "property": "orbital make-up of the electronic states", "method": {"name": "r²SCAN+rVV10, with Löwdin's projections of the states", "program": "our DFT code", "known_error": "In our tests on 61 crystals, our DFT code and VASP agreed within 0.05 eV on a centre and 1 point on a share nine times in ten, but another choice of orbitals often changes a share by 10 to 60% of itself, and typically moves a centre by 0.1 eV, or by 0.3 for an early metal's d and 0.7 for a metal's p."}, "notes": ["Our DFT code projects the states on free atoms' orbitals, made orthogonal by Löwdin's method, and our own script averages over energy, so counts and shares are approximate.", "A shell's centre is the mean energy of the middle 80% of its filled states, over all its element's atoms, and its marks are the means around their 10% and 90% points. Its count includes its share of the bonds, so a formally empty shell has one too.", "Energies are from the valence-band top, and states are counted down to −12 eV, or −17 for Rb 4p, Ce 5d, U 6d and Se 4p. A shell may have gaps between its marks, so its centre is a mean and needn't be a level. Weight in a distant band can pull a mark far out, and the centre too.", "In reality the 5f states of U are much changed by spin–orbit coupling and by correlation, which are left out, so their figures are only a rough guide.", "The shares of the highest filled and the lowest empty state are means over any states that are degenerate with them. Those within 0.3 eV can differ, since a flatter band nearby can outweigh that state.", "The rest of the states lies in shells that aren't named, such as most elements' outer s, or in no orbital, as between the atoms. Most metals' empty p shells aren't projected on, so their neighbours' counts and shares take in part of that weight.", "The d shells of Ce and U are wide enough to take in part of the neighbours' states, so their weight in the filled states can be too high.", "These states are calculated without spin–orbit coupling, which would split Ce 4f, Rb 4p and Se 4p.", "The remaining notes are on the crystal's structure and ground state.", "r²SCAN leaves the 4f electron of trivalent Ce at the Fermi level, which can make an insulator a metal. A partly filled 4f shell has several states in r²SCAN, and a calculation can end in one that is up to 0.1 eV per atom above the lowest.", "A partly filled 5f shell has several states in r²SCAN, and a calculation can end in one that is up to 0.1 eV per atom above the lowest, with another gap and another ranking of the magnetic orders.", "The ground state's moments on uranium are the spins alone, without the orbital moments that spin–orbit coupling brings. The real moments on uranium, and their order, may be quite different, or they may vanish.", "r²SCAN puts the filled 5f levels of uranium too high and the empty ones too low, so the real gap may be much wider than r²SCAN's.", "r²SCAN+rVV10 can choose the wrong magnetic order, or give one to a crystal that really has none."], "caution": "The crystal's structure or ground state is in some doubt; see the notes after the results.", "values": {"filled_shells": {"Rb 4p": {"electrons_per_atom": 6.0, "centre_eV": -12.16, "lower_mark_eV": -12.6, "upper_mark_eV": -12.0}, "Ce 5d": {"electrons_per_atom": 1.7, "centre_eV": null, "lower_mark_eV": null, "upper_mark_eV": -2.8}, "Ce 4f": {"electrons_per_atom": 1.2, "centre_eV": -0.66, "lower_mark_eV": -2.6, "upper_mark_eV": -0.4}, "U 6d": {"electrons_per_atom": 1.9, "centre_eV": null, "lower_mark_eV": null, "upper_mark_eV": -3.0}, "U 5f": {"electrons_per_atom": 3.2, "centre_eV": -0.13, "lower_mark_eV": -1.8, "upper_mark_eV": 0.0}, "Se 4p": {"electrons_per_atom": 4.8, "centre_eV": -3.15, "lower_mark_eV": -4.1, "upper_mark_eV": -2.4}}, "shares_within_0.3_eV_of_the_valence_band_top_percent": {"U 5f": 93, "Se 4p": 2, "Ce 5d": 2, "Ce 4f": 2, "the rest": 1}, "shares_within_0.3_eV_of_the_conduction_band_bottom_percent": {"Ce 4f": 84, "Ce 5d": 6, "U 6d": 4, "Se 4p": 2, "U 5f": 2, "the rest": 3}, "shares_of_the_highest_filled_state_percent": {"U 5f": 88, "Ce 4f": 7, "Se 4p": 4, "Ce 5d": 1}, "shares_of_the_lowest_empty_state_percent": {"Ce 5d": 49, "U 6d": 25, "Se 4p": 7, "Ce 4f": 1, "the rest": 19}, "other_spins_edge_below_the_valence_band_top_eV": 2.11, "other_spins_edge_above_the_conduction_band_bottom_eV": 0.25, "top_and_bottom_have_opposite_spins": false}, "structure": {"cell": {"a": 7.581, "b": 13.131, "c": 8.284, "beta": 107.76}, "sites": [["Rb", "2a", 0, 0, 0], ["Rb", "4g", 0, 0.3325, 0], ["Ce", "4h", 0, 0.1666, 0.5], ["U", "2d", 0, 0.5, 0.5], ["Se", "4i", 0.237, 0, 0.703], ["Se", "8j", 0.2329, 0.3347, 0.7027]], "relaxed_in": "r²SCAN+rVV10", "starting_structure": "a calculated one from the Alexandria database"}, "ground_state": {"method": "r²SCAN+rVV10", "program": "our DFT code", "energy_above_hull_meV_per_atom": 0, "magnetic_order": "ferromagnetic", "kind_of_order_is_decided_in_this_method": false}, "notes_on_the_results": {"notes": ["Part of Ce 5d lies far down, among the s bands, which pull its lower mark down to −11.8 eV, and can pull its centre too, which comes out at −4.14 eV, so neither is given as a value.", "Part of U 6d lies far down, among the s bands, which pull its lower mark down to −13.2 eV, and can pull its centre too, which comes out at −4.62 eV, so neither is given as a value.", "The highest energy at which Rb 4p holds most of the states is −11.75 eV, and the next band begins 7.10 eV above that.", "The remaining notes are on the crystal's structure and ground state.", "The magnetic order is undecided, since the lowest states are too close to rank with confidence.", "The gap depends on the order: in r²SCAN+rVV10 and on the same k-points, another state, with opposed spins and no net moment, has a gap that is 0.05 eV wider."]}, "run_times": {"this_property": ["Our DFT code, r²SCAN+rVV10 single point with density of states (12 atoms, 100 k-points, 567-point k-mesh for the density of states, spin-polarised): 3.7 min on 16 vCPUs (AMD EPYC)."]}}